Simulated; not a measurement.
{"formula": "Ba2AuIn4Ge3", "space_group": "P-4m2", "property": "Mössbauer parameters", "of": {"nucleus": "197Au"}, "method": {"name": "r²SCAN", "program": "dft", "known_error": "Those of linear gold(I) were 11 to 38% too small, and those of square-planar gold(III) up to 1.9 mm/s off, most of all where the measured one is near zero."}, "notes": ["Spin–orbit coupling is left out, which can move the gradients at and beside Au and In. In our tests it moved some heavy elements' by next to nothing, and Bi's in Bi₂Se₃ by over half.", "The line was fitted to shifts from −1.47 to +2.45 mm/s, so one outside that range may be further off."], "structure": {"cell": {"a": 4.971, "c": 10.908}, "sites": [["Ba", "2g", 0, 0.5, 0.2375], ["Au", "1a", 0, 0, 0], ["In", "1c", 0.5, 0.5, 0.5], ["In", "1d", 0, 0, 0.5], ["In", "2g", 0, 0.5, 0.881], ["Ge", "1b", 0.5, 0.5, 0], ["Ge", "2g", 0, 0.5, 0.629]], "relaxed_in": "r²SCAN", "starting_structure": "a calculated one from the Alexandria database"}, "values": {"sites": {"Au": {"isomer_shift_mm_per_s": null, "quadrupole_splitting_mm_per_s": -1.68, "Vzz_1e21_V_per_m2": -15.8, "asymmetry": 0, "Vzz_axis": "along c"}}}, "ground_state": {"method": "r²SCAN", "program": "dft", "energy_above_hull_meV_per_atom": 73, "magnetic_order": "none"}, "notes_on_the_results": {"notes": ["The parameters are for atoms at rest. Velocities are for the γ ray of 77.3 keV. The splitting has the sign of eQVzz, for the ground level's tabulated quadrupole moment Q of +547 mb (Stone, IAEA, INDC(NDS)-0833, 2021).", "At Au the isomer shift comes out as +4.16 mm/s.", "By Löwdin's projections in the DFT code, Au's d orbitals hold 9.66 electrons, and dxy + dx²−y² − (dxz + dyz)/2 − dz² is 0.00, with z along the axis of Vzz. These counts move charge from anions to cations, so they compare only between sites with like neighbours, and to about 0.03 electron. A positive imbalance makes Vzz more positive, but uneven p orbitals, which aren't counted, often outweigh it.", "The isomer shift is against a source in Pt, from the density at the nucleus by a straight line that is fitted to the measured shifts of 12 sites. It misses those by nearly a fifth of their range, so the shift isn't given as a value."]}, "run_times": {"this_property": ["r²SCAN single point with electric field gradients (10 atoms, 1,440 k-points): 1.9 min on 4 vCPUs (Intel Xeon).", "r²SCAN single point with electric field gradients on a coarser k-mesh as a check (10 atoms, 648 k-points): 73 s on 4 vCPUs (Intel Xeon).", "r²SCAN single point (10 atoms, 300 k-points): 43 s on 4 vCPUs (AMD EPYC).", "Together these used 15 vCPU-minutes."]}}